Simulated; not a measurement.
{"formula": "CaLa2YFe", "space_group": "P4/mmm", "property": "orbital make-up of the electronic states", "method": {"name": "r²SCAN, with Löwdin's projections of the states", "program": "our DFT code", "known_error": "In our tests on 61 crystals, our DFT code and VASP agreed within 0.05 eV on a centre and 1 point on a share nine times in ten, but another choice of orbitals often changes a share by 10 to 60% of itself, and typically moves a centre by 0.1 eV, or by 0.3 for an early metal's d and 0.7 for a metal's p."}, "notes": ["Our DFT code projects the states on free atoms' orbitals, made orthogonal by Löwdin's method, and our own script averages over energy, so counts and shares are approximate.", "A shell's centre is the mean energy of the middle 80% of its filled states, over all its element's atoms, and its marks are the means around their 10% and 90% points. Its count includes its share of the bonds, so a formally empty shell has one too.", "Energies are from the Fermi level, and states are counted down to −12 eV, or −17 for La 5d and Y 4d. A shell may have gaps between its marks, so its centre is a mean and needn't be a level. Weight in a distant band can pull a mark far out, and the centre too.", "Densities of states are of both spins, and are converged to about 5%, except beside narrow peaks and in dips. Those at the Fermi level are averaged over about 0.1 eV, so beside a steep edge they take in its tail.", "The rest of the states lies in shells that aren't named, such as most elements' outer s, or in no orbital, as between the atoms. Most metals' empty p shells aren't projected on, so their neighbours' counts and shares take in part of that weight.", "The empty d shell of Ca is projected on for the shares, and not for the counts.", "The d shells of Ca, La and Y are wide enough to take in part of the neighbours' states, so their weight in the filled states and at the Fermi level can be too high.", "The f shell of La is empty in the free atom, so its count is mixed in from other states, and its weight in the filled states and at the Fermi level depends much on the projection.", "The remaining notes are on the crystal's structure and ground state.", "r²SCAN puts the magnetic metals Cr, Fe and Co too low in energy beside many of their compounds, so one that has been made can seem unstable, most of all where that element is among its competing phases.", "r²SCAN can give a metal moments that are too large, or that the real one lacks, and can choose the wrong order."], "values": {"filled_shells": {"La 5d": {"electrons_per_atom": 2.5, "centre_eV": -1.35, "lower_mark_eV": -2.5, "upper_mark_eV": -0.3}, "La 4f": {"electrons_per_atom": 0.2, "centre_eV": -0.97, "lower_mark_eV": -2.2, "upper_mark_eV": -0.2}, "Y 4d": {"electrons_per_atom": 1.9, "centre_eV": -1.17, "lower_mark_eV": -2.4, "upper_mark_eV": -0.3}, "Fe 3d": {"electrons_per_atom": 7.0, "centre_eV": -1.69, "lower_mark_eV": -2.4, "upper_mark_eV": -0.6}}, "states_at_the_fermi_level_per_eV_per_atom": 0.87, "mean_states_per_eV_per_atom_in_ranges_from_the_fermi_level": {"−1.5 to 0 eV": 1.31, "−0.3 to 0 eV": 0.86, "0 to 0.3 eV": 1.15, "0 to 1.5 eV": 1.39}, "shares_at_the_fermi_level_percent": {"La 5d": 39, "Y 4d": 20, "Ca 3d": 11, "Fe 3d": 9, "La 4f": 5, "the rest": 16}, "states_at_the_fermi_level_per_eV_per_atom_of_its_element": {"Ca 3d": 0.48, "La 5d": 0.85, "La 4f": 0.1, "Y 4d": 0.9, "Fe 3d": 0.38}}, "structure": {"cell": {"a": 5.443, "c": 5.681}, "sites": [["Ca", "1a", 0, 0, 0], ["La", "2e", 0, 0.5, 0.5], ["Y", "1c", 0.5, 0.5, 0], ["Fe", "1d", 0.5, 0.5, 0.5]], "relaxed_in": "r²SCAN", "starting_structure": "a calculated one from the Alexandria database"}, "ground_state": {"method": "r²SCAN", "program": "our DFT code", "energy_above_hull_meV_per_atom": 169, "magnetic_order": "antiferromagnetic"}, "notes_on_the_results": {"notes": ["Within 1.5 eV of the Fermi level the density of states, per eV and atom and averaged over about 0.1 eV, is highest (1.98) at −1.30 eV. It stays above half of that from −1.53 to −0.48 eV, which reaches beyond those 1.5 eV. Within 1.5 eV of the Fermi level it is lowest (0.77) at −0.10 eV."]}, "run_times": {"this_property": ["Our DFT code, r²SCAN single point with density of states, 2 runs (10 atoms, 150 k-points, 972-point k-mesh for the density of states, spin-polarised): 55 to 57 s each on 16 vCPUs (Intel Xeon).", "Of these, the runs added for the analysis of the shells (methods run: r²SCAN) used 15 vCPU-minutes.", "Of these, the runs added for the analysis of the Fermi level (methods run: r²SCAN) used 15 vCPU-minutes.", "A calculation may also rest on runs that weren't added for it."]}}